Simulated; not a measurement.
{"formula": "FePt3Cu2", "space_group": "Cmmm", "property": "altermagnetism and spin splitting", "method": {"name": "r²SCAN", "program": "dft", "known_error": "Its classing of a given order agreed with a second analysis for all 137 antiferromagnets in our tests, so it is as sure as the calculated order and structure."}, "notes": ["In the calculated order, spins are opposed in all of the Fe–Fe pairs at 2.86 Å and in none at 3.82 Å. The real crystal's pattern can be another.", "The values leave out spin–orbit coupling.", "The remaining notes are on the crystal's structure and ground state.", "r²SCAN puts the magnetic metals Cr, Fe and Co too low in energy beside many of their compounds, so one that has been made can seem unstable, most of all where that element is among its competing phases.", "r²SCAN can give a metal moments that are too large, or that the real one lacks, and can choose the wrong order."], "structure": {"cell": {"a": 3.925, "b": 11.812, "c": 7.058}, "sites": [["Fe", "4i", 0, 0.1619, 0], ["Pt", "4k", 0, 0, 0.2523], ["Pt", "8n", 0, 0.3327, 0.2451], ["Cu", "2b", 0.5, 0, 0], ["Cu", "2c", 0.5, 0, 0.5], ["Cu", "4j", 0, 0.1685, 0.5]], "relaxed_in": "r²SCAN", "starting_structure": "a calculated one from the Alexandria database"}, "values": {"is_altermagnet": false, "largest_spin_moment_within_a_sphere_μB": 3.47}, "ground_state": {"method": "r²SCAN", "program": "dft", "energy_above_hull_meV_per_atom": 14, "magnetic_order": "antiferromagnetic"}, "notes_on_the_results": {"notes": ["It isn't an altermagnet, since a translation takes one spin's atoms to the other's, which makes the two spins' bands the same at every k-point. None of the orders that were searched is one."]}}